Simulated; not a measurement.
{"formula": "C15H12N2O3", "space_group": "P2_1", "property": "band gap", "method": {"name": "HSE06, without phonons or spin–orbit coupling, but for the values that name the coupling", "program": "dft", "known_error": "In our tests on crystals of molecules or rare-gas atoms, HSE06's gap was 2 to 4.6 eV narrower than our G₀W₀'s and 3.8 narrower than one measured band gap, though 0.3 above one edge of absorption."}, "notes": ["Coordinates of k are in the reciprocal axes of the conventional cell."], "values": {"band_gap_eV": 4.49, "gap_type": "direct", "valence_top_at": "zone-boundary point k = (0, 0, 0.5)", "conduction_bottom_at": "zone-boundary point k = (0, 0, 0.5)", "least_direct_gap_eV": 4.49, "band_gap_with_spin_orbit_eV": 4.49}, "structure": {"cell": {"a": 8.292, "b": 9.385, "c": 9.153, "beta": 116.83}, "sites": [["C", "2a", 0.0091, 0, 0.363], ["C", "2a", 0.0513, 0.5602, 0.803], ["C", "2a", 0.1018, 0.7535, 0.2886], ["C", "2a", 0.1507, 0.448, 0.6211], ["C", "2a", 0.1483, 0.882, 0.3931], ["C", "2a", 0.2234, 0.9508, 0.8108], ["C", "2a", 0.2178, 0.3606, 0.2291], ["C", "2a", 0.2509, 0.9432, 0.972], ["C", "2a", 0.283, 0.0637, 0.5898], ["C", "2a", 0.3015, 0.9241, 0.5199], ["C", "2a", 0.3113, 0.0546, 0.764], ["C", "2a", 0.367, 0.0389, 0.0879], ["C", "2a", 0.428, 0.1498, 0.8805], ["C", "2a", 0.4557, 0.1419, 0.0417], ["C", "2a", 0.4731, 0.8441, 0.5912], ["H", "2a", 0.0133, 0.6841, 0.3167], ["H", "2a", 0.0273, 0.7815, 0.159], ["H", "2a", 0.124, 0.446, 0.166], ["H", "2a", 0.1331, 0.8754, 0.721], ["H", "2a", 0.1839, 0.8609, 1.0075], ["H", "2a", 0.1864, 0.3106, 0.3205], ["H", "2a", 0.2226, 0.6937, 0.3092], ["H", "2a", 0.2174, 0.2806, 0.1425], ["H", "2a", 0.3709, 0.1449, 0.5786], ["H", "2a", 0.3902, 0.0333, 0.2141], ["H", "2a", 0.4527, 0.7164, 0.8685], ["H", "2a", 0.4975, 0.2298, 0.8445], ["O", "2a", 0.0961, 0.1065, 0.481], ["O", "2a", 0.3925, 0.4274, 0.3078], ["O", "2a", 0.4898, 0.7197, 0.5645], ["N", "2a", 0.0902, 0.6077, 0.9307], ["N", "2a", 0.2718, 0.41, 0.6016]], "relaxed_in": "r²SCAN+rVV10", "starting_structure": "a measured one from the Crystallography Open Database"}, "ground_state": {"method": "r²SCAN+rVV10", "program": "dft", "energy_above_hull_meV_per_atom": 315, "band_gap_eV": 3.66, "magnetic_order": "none"}, "notes_on_the_results": {"notes": ["The valence bands are as high at the zone-boundary point k = (0.5, 0, 0), to within 0.01 eV.", "Spin–orbit coupling doesn't change the gap in r²SCAN on this structure, and so is taken not to change HSE06's.", "The remaining notes are on the crystal's structure and ground state.", "Its volume ends 7% smaller than in the measured structure from which it began. The calculation leaves out thermal and zero-point expansion."]}, "run_times": {"this_property": ["HSE06 single point with band energies (64 atoms, 8 k-points, bands at 5 k-points): 50 s on 16 vCPUs (Intel Xeon).", "r²SCAN single point, 2 runs (64 atoms): 14 s (16 k-points) and 16 s (72 k-points) on 16 vCPUs.", "r²SCAN single point with band energies, 3 runs (64 atoms, 16 k-points): from 14 s (bands at 20 k-points) to 31 s (bands at 70 k-points) on 16 vCPUs (AMD EPYC), summing to 61 s.", "r²SCAN+SOC single point with band energies (64 atoms, 16 k-points, with a search for the band edges over many further k-points): 1.9 min on 16 vCPUs (AMD EPYC).", "Together these used 67 vCPU-minutes.", "Of these, the runs added for a study of the band edges with spin–orbit coupling (methods run: r²SCAN, r²SCAN+SOC) used 54 vCPU-minutes.", "A calculation may also rest on runs that weren't added for it."]}}